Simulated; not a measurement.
{"formula": "LiLaO2", "space_group": "P2_1/c", "property": "dielectric response", "method": {"name": "r²SCAN perturbation theory, at 0 K", "program": "dft", "known_error": "In our tests against measurements, in r²SCAN, electronic permittivities of main-group and closed-shell compounds were typically 4% too high (65 crystals), and static ones from 20 to 40 were 16% off (20, mostly measured at room temperature)."}, "notes": ["The indices and the reflectance, at normal incidence, hold well below the gap and above the vibrations, and the polarisability is by Clausius and Mossotti's relation. A single permittivity is a mean over directions, and the single index and the reflectance follow from the mean electronic permittivity. The principal indices are listed lowest first, and the birefringence is their spread.", "Tensors have x along a and y in the plane of a and b, and a Born tensor is that of the atom at its site's listed position, with a row for each direction of the field. An element's sites are numbered in the structure's order.", "The listed frequencies are harmonic, at Γ and transverse, with each degenerate set given once. Stability away from Γ wasn't calculated.", "The remaining notes are on the crystal's structure and ground state.", "The gap in r²SCAN is typically 20 to 30% too narrow, by our tests."], "values": {"static_permittivity": 20.4, "electronic_permittivity": 4.14, "ionic_permittivity": 16.2, "refractive_index": 2.04, "principal_refractive_indices": [2.026, 2.031, 2.048], "birefringence": 0.022, "reflectance_below_the_gap": 0.116, "electronic_polarisability_Å3_per_formula_unit": 6.4, "static_permittivity_tensor": [[20.3, 0, 1.0], [0, 19.1, 0], [1.0, 0, 21.6]], "electronic_permittivity_tensor": [[4.12, 0, 0.01], [0, 4.19, 0], [0.01, 0, 4.11]], "born_charges_e": [{"site": "Li", "mean": 1.0, "tensor": [[1.05, 0.03, 0.03], [0.07, 0.96, -0.04], [0.03, -0.06, 1.01]]}, {"site": "La", "mean": 4.04, "tensor": [[3.97, -0.21, 0.06], [0.06, 4.19, 0.1], [0.09, 0.22, 3.97]]}, {"site": "O1", "mean": -2.49, "tensor": [[-2.72, -0.67, -0.1], [-0.77, -2.43, 0.37], [-0.11, 0.32, -2.33]]}, {"site": "O2", "mean": -2.55, "tensor": [[-2.29, 0.02, 0.01], [0.06, -2.71, -0.18], [0, -0.22, -2.65]]}], "infrared_active_frequencies_cm-1": [100, 138, 178, 195, 224, 226, 233, 234, 242, 266, 275, 313, 332, 353, 404, 430, 445, 496, 503, 545, 559], "permittivity_that_each_adds": [0.04, 0.0, 0.46, 0.66, 4.12, 0.21, 4.15, 2.22, 2.38, 0.9, 0.02, 0.17, 0.03, 0.01, 0.18, 0.18, 0.1, 0.0, 0.12, 0.26, 0.02], "other_optical_frequencies_cm-1": [111, 116, 121, 122, 151, 153, 203, 226, 242, 253, 278, 281, 308, 326, 333, 337, 379, 406, 429, 452, 466, 507, 552, 568], "highest_polar_longitudinal_frequency_cm-1": 652}, "structure": {"cell": {"a": 5.858, "b": 6.205, "c": 5.891, "beta": 101.9}, "sites": [["Li", "4e", 0.167, 0.1431, 0.1948], ["La", "4e", 0.298, 0.5709, 0.1988], ["O", "4e", 0.0748, 0.6293, 0.7979], ["O", "4e", 0.4072, 0.239, 0.9857]], "relaxed_in": "r²SCAN", "starting_structure": "a calculated one from the Materials Project"}, "ground_state": {"method": "r²SCAN", "program": "dft", "energy_above_hull_meV_per_atom": 10, "magnetic_order": "none"}, "notes_on_the_results": {"notes": ["Of the 16.2 that the ions add to the mean permittivity, 4.15 comes from the vibration at 233 cm⁻¹ (kinetic energy 74% O and 18% La), 4.12 from that at 224 cm⁻¹ (85% O and 13% La) and 2.38 from that at 242 cm⁻¹ (91% O). The lowest vibration that adds 0.1 or more is at 178 cm⁻¹ (85% La), and adds 0.46. The polar vibrations' mean frequency, weighted by what each adds and taken over inverse squares, is 234 cm⁻¹.", "The lowest optical vibration's kinetic energy is 96% La, and the highest one's 69% Li and 29% O.", "The structure's symmetry forbids piezoelectricity."]}, "run_times": {"this_property": ["r²SCAN DFPT Γ-point phonons, permittivity and Born charges with their ground state (16 atoms, 40 k-points, further k-points of its own for the field's response): 26 s on 16 vCPUs (AMD EPYC)."]}}